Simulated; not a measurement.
{"formula": "Sc2CrIrO8", "space_group": "Cmmm", "property": "electronic permittivity and Born charges", "method": {"name": "HSE06 perturbation theory, with the ions held, on the structure from r²SCAN, in its magnetic order and averaged over that order's domains", "program": "dft", "known_error": "In our tests of HSE06 on 15 magnetic insulators, beside four in which it gave no value or didn't finish, the electronic permittivity was typically 6% from the measured one, and no crystal's mean error was much over 10%, except in two compounds of Eu, whose values were 20 and 51% too high, but no tested crystal had a moment on a 4d or 5d metal."}, "notes": ["HSE06, or a U, can also open a gap in a crystal that is really a metal, and an insulator's response then doesn't apply to it.", "The indices and the reflectance, at normal incidence, hold well below the gap and above the vibrations, and the polarisability is by Clausius and Mossotti's relation. A single permittivity is a mean over directions, and the single index and the reflectance follow from the mean electronic permittivity. The principal indices are listed lowest first, and the birefringence is their spread.", "Tensors have x along a and y in the plane of a and b, and a Born tensor is that of the atom at its site's listed position, with a row for each direction of the field. An element's sites are numbered in the structure's order.", "The structure's stability wasn't tested in HSE06.", "The remaining notes are on the crystal's structure and ground state.", "Without a U, r²SCAN can turn an insulating oxide or halide with moments into a metal.", "The magnetic orders were compared without spin–orbit coupling, which is strong on Ir, and can change which is lowest.", "r²SCAN can give a metal moments that are too large, or that the real one lacks, and can choose the wrong order."], "caution": "Some of these results are doubtful; see the notes after them.", "values": {"electronic_permittivity": 8.39, "refractive_index": 2.9, "principal_refractive_indices": [2.278, 2.969, 3.341], "birefringence": 1.063, "reflectance_below_the_gap": 0.237, "electronic_polarisability_Å3_per_formula_unit": 22.5, "electronic_permittivity_tensor": [[8.82, 0, 0], [0, 5.19, 0], [0, 0, 11.2]], "born_charges_e": [{"site": "Sc", "mean": 5.18, "tensor": [[6.62, 0, 0], [0, 4.88, 0], [0, 0, 4.04]]}, {"site": "Cr", "mean": 8.26, "tensor": [[8.66, 0, 0], [0, 4.13, 0], [0, 0, 11.99]]}, {"site": "Ir", "mean": 6.0, "tensor": [[7.01, 0, 0], [0, 2.38, 0], [0, 0, 8.61]]}, {"site": "O1", "mean": -3.54, "tensor": [[-6.24, 0, 0], [0, -1.22, 0], [0, 0, -3.17]]}, {"site": "O2", "mean": -3.04, "tensor": [[-5.62, 0, 0], [0, -1.09, 0], [0, 0, -2.41]]}, {"site": "O3", "mean": -2.86, "tensor": [[-1.3, 0, 0], [0, -2.91, 0.16], [0, 0.47, -4.38]]}]}, "structure": {"cell": {"a": 6.462, "b": 6.658, "c": 6.167}, "sites": [["Sc", "4k", 0, 0, 0.2453], ["Cr", "2b", 0.5, 0, 0], ["Ir", "2c", 0.5, 0, 0.5], ["O", "4g", 0.2181, 0, 0], ["O", "4h", 0.2085, 0, 0.5], ["O", "8n", 0, 0.3192, 0.2432]], "relaxed_in": "r²SCAN", "starting_structure": "a calculated one from the Alexandria database"}, "ground_state": {"method": "r²SCAN", "program": "dft", "energy_above_hull_meV_per_atom": 123, "magnetic_order": "antiferromagnetic", "kind_of_order_is_decided_in_this_method": false}, "notes_on_the_results": {"notes": ["The crystal has no gap in r²SCAN, and a separate run found one of 1.03 eV in HSE06. That gap is without spin–orbit coupling, which could narrow or close it.", "Where the gap without exact exchange is narrow or closed, as it is here, HSE06's electronic permittivity can be far off.", "The remaining notes are on the crystal's structure and ground state.", "The magnetic order is undecided, since the lowest states are too close to rank with confidence."]}, "run_times": {"this_property": ["HSE06 single point (24 atoms, 30 k-points, spin-polarised): 56 s on 16 vCPUs (AMD EPYC).", "HSE06 DFPT permittivity and Born charges with their ground state (24 atoms, 30 k-points, further k-points of its own for the field's response, spin-polarised): 8.4 min on 32 vCPUs (AMD EPYC).", "Together these used 4.8 vCPU-hours."]}}